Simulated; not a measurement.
{"formula": "Ba7AgBi2O2", "space_group": "I4/mmm", "property": "magnetic moments under pressure", "method": {"name": "r²SCAN+rVV10, from cells of slightly less and more volume with the shape and atoms relaxed, at 0 K", "program": "dft", "known_error": "In our tests of r²SCAN on three strongly magnetic metals, the net moment's fall with pressure was within 12% of the measured one in two of them, but three times too small in YFe₂, and in 29 crystals whose d ln m/d ln V was 1 or more, another meta-GGA found no magnetic order in half, and typically differed by a factor of two in the rest."}, "notes": ["The values leave out spin–orbit coupling.", "The remaining notes are on the crystal's structure and ground state.", "r²SCAN+rVV10 can give a metal moments that are too large, or that the real one lacks, and can choose the wrong order."], "caution": "The crystal's structure or ground state is in some doubt; see the notes after the results.", "structure": {"cell": {"a": 5.34, "c": 29.256}, "sites": [["Ba", "2a", 0, 0, 0], ["Ba", "4e", 0, 0, 0.1994], ["Ba", "8g", 0, 0.5, 0.0945], ["Ag", "2b", 0, 0, 0.5], ["Bi", "4e", 0, 0, 0.3207], ["O", "4e", 0, 0, 0.0949]], "relaxed_in": "r²SCAN+rVV10", "starting_structure": "a calculated one from the Alexandria database"}, "values": {"log_moment_slope_with_log_volume": -0.15, "hydrostatic_bulk_modulus_GPa": 34.6}, "ground_state": {"method": "r²SCAN+rVV10", "program": "dft", "energy_above_hull_meV_per_atom": 41, "magnetic_order": "antiferromagnetic"}, "notes_on_the_results": {"notes": ["With 2% less and more volume (steps of 0.02 in ln V), and the shape and atoms relaxed, in the same magnetic order, the pressure changes by +0.72 and −0.66 GPa, which is a bulk modulus of 34.6 GPa. Each 1% of volume changes a by 0.27% and c by 0.46%.", "The integral of the spin density's size, which is 0.17 μB per atom, changes by +0.33% when squeezed and by −0.26% when stretched, so d ln m/d ln V is −0.15.", "The remaining notes are on the crystal's structure and ground state.", "In its magnetic order, a distortion strains the crystal by up to 0.3% and shifts atoms by up to 0.02 Å, which is averaged out in the structure that is given.", "The ground state's bands, in r²SCAN+rVV10, touch or overlap only slightly, and that functional can close a real gap."]}, "run_times": {"this_property": ["r²SCAN+rVV10 relaxation in a fixed cell, 9 runs (24 atoms, 144 k-points, spin-polarised): from 68 s (2 steps) to 5.5 min (4 steps) on 16 vCPUs, summing to 24 min."]}}